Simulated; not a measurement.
{"formula": "Ca2MgIrO6", "space_group": "P2_1/c", "property": "band gap and magnetic moments under pressure", "method": {"name": "r²SCAN, from cells of slightly less and more volume with the shape and atoms relaxed, at 0 K", "program": "dft", "known_error": "In our tests of r²SCAN on nine mostly stiff crystals without moments, the gap's dE/d ln V was on average 1.0 eV from the measured one and its dE/dP 7 meV per GPa, though a soft crystal's error per GPa can be many times that, and those tests say nothing of a magnet's slopes."}, "notes": ["The remaining notes are on the crystal's structure and ground state.", "The ground state's band edges weren't searched for again with spin–orbit coupling, so its gap with that may be too wide. The ground state's two gaps alone don't show whether spin–orbit coupling has inverted the bands.", "The magnetic orders were compared without spin–orbit coupling, which is strong on Ir, and can change which is lowest.", "r²SCAN can choose the wrong magnetic order, or give one to a crystal that really has none."], "caution": "Some of these results are doubtful; see the notes after them.", "structure": {"cell": {"a": 5.384, "b": 5.546, "c": 9.377, "beta": 125.02}, "sites": [["Ca", "4e", 0.2614, 0.0548, 0.7486], ["Mg", "2a", 0, 0, 0], ["Ir", "2d", 0.5, 0, 0.5], ["O", "4e", 0.1688, 0.0263, 0.258], ["O", "4e", 0.2554, 0.6961, 0.0445], ["O", "4e", 0.3565, 0.214, 0.0487]], "relaxed_in": "r²SCAN", "starting_structure": "a calculated one from the Alexandria database"}, "values": {"gap_slope_with_pressure_meV_per_GPa": -9.3, "gap_slope_with_log_volume_eV": 1.37, "least_direct_gap_slope_with_log_volume_eV": 1.37, "log_moment_slope_with_log_volume": 0.17, "hydrostatic_bulk_modulus_GPa": 148}, "ground_state": {"method": "r²SCAN", "program": "dft", "energy_above_hull_meV_per_atom": 0, "band_gap_eV": 0.47, "band_gap_with_spin_orbit_eV": 0.4, "magnetic_order": "antiferromagnetic"}, "notes_on_the_results": {"notes": ["With 2% less and more volume (steps of 0.02 in ln V), and the shape and atoms relaxed, in the same magnetic order, the pressure changes by +3.09 and −2.82 GPa, which is a bulk modulus of 148 GPa. Each 1% of volume changes a by 0.33%, b by 0.33% and c by 0.32%, and the angles too.", "The r²SCAN gap changes by −28 meV when squeezed and by +27 meV when stretched, so dE/d ln V is 1.37 eV and dE/dP is −9.3 meV per GPa.", "The gap stays direct, so the least direct gap has nearly the same slope.", "The integral of the spin density's size, which is 0.29 μB per atom, changes by −0.34% when squeezed and by +0.33% when stretched, so d ln m/d ln V is 0.17.", "Spin–orbit coupling may invert the bands, and these values, which leave it out, could then be far off.", "The remaining notes are on the crystal's structure and ground state.", "Without a U, the gap in r²SCAN of a compound with moments on an open d shell can be several times too narrow."]}, "run_times": {"this_property": ["r²SCAN relaxation in a fixed cell, 9 runs (40 atoms, 90 k-points, spin-polarised): from 56 s (2 steps) to 1.7 min (5 steps) on 16 vCPUs (AMD EPYC), summing to 12 min.", "r²SCAN single point with band energies, 3 runs (40 atoms, 90 k-points, spin-polarised): from 54 s (bands at 45 k-points) to 65 s (bands at 49 k-points) on 16 vCPUs (AMD EPYC), summing to 3.0 min.", "Together these used 4.1 vCPU-hours."]}}